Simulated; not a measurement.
{"series": "On α-AlF₃(11-20), one Al atom takes one Me₂amd after another", "what_changes": "their number", "about": "These values are gathered from the members' own records, and the series may have further members that aren't given here. A pair of members is compared in the methods that have both. The methods disagree on it if two put it in opposite orders, each by more than any stated margin, and it's otherwise too close to tell if one is within that margin. Signs are counted likewise. A percentage is null where the mean size is within the margin. Agreement between methods doesn't show that they're right.", "quantities": [{"quantity": "the energy to take up the last ligand from its acid, in eV", "methods_and_checks": ["A model of a step in thermal atomic layer etching. Materials and reagents are varied systematically, so this pair needn't be a known or workable etch. Each value is the energy of its equation's right side less the left, so a large positive one is a very unfavourable step. What isn't in square brackets is a gas. Each gas is the one written molecule, though some would condense or form dimers, as those of Al and Ga do strongly. Plane-wave PAW DFT, with no zero-point terms. Learned potentials proposed the structures, r²SCAN+rVV10 converged them, and any other method is a single point on those. RPBE has no dispersion term, so can put a state that dispersion binds, as it does a large adsorbed molecule, far too high. This sort missed our check against the temperatures at which chlorosilanes and TiCl₄ begin to etch fluoride powders, which tests only an order. Over 17 cases, the energy of an atom's whole removal from one flat face in r²SCAN+rVV10 put 28 of 38 like pairs (74%) in the measured order, where the mark was 75% and chance gives 50%. Those cases rest on seven slabs, and no other ligand or sort of surface was tested. With two or more ligands on the atom, one search alone can miss a far lower form. "], "members": [{"member": "1", "note": "[surface] + H(Me₂amd) → [Al with 1 Me₂amd] + HF. Me₂amd is N,N'-dimethylacetamidinate.", "r²SCAN+rVV10": -0.91, "HSE06-D3(BJ)": -0.9, "rev-vdW-DF2": -0.78, "RPBE": 0.09, "ωB97M-V": -0.96}, {"member": "2", "note": "[Al with 1 Me₂amd] + H(Me₂amd) → [Al with 2 Me₂amd] + HF. Me₂amd is N,N'-dimethylacetamidinate.", "r²SCAN+rVV10": -0.41, "HSE06-D3(BJ)": -0.4, "rev-vdW-DF2": -0.29, "RPBE": 1.11, "ωB97M-V": -0.48}, {"member": "3", "note": "[Al with 2 Me₂amd] + H(Me₂amd) → [Al with 3 Me₂amd] + HF. Me₂amd is N,N'-dimethylacetamidinate. By a learned potential, the surface with 3 Me₂amd on its Al atom and 3 F fewer is metastable by about 1.8 eV.", "r²SCAN+rVV10": 1.57, "HSE06-D3(BJ)": 1.67, "rev-vdW-DF2": 1.66, "RPBE": 3.19, "ωB97M-V": 1.41}], "agreement": {"margin": 0.03, "all methods but RPBE": {"on_each_member's_sign": {"agree": 3, "disagree": 0}, "on_each_pair's_order": {"agree": 3, "disagree": 0}}, "all methods": {"on_each_member's_sign": {"agree": 1, "disagree": 2}, "on_each_pair's_order": {"agree": 3, "disagree": 0}}, "HSE06-D3(BJ) against r²SCAN+rVV10": {"on_each_member's_sign": {"agree": 3, "disagree": 0}, "on_each_pair's_order": {"agree": 3, "disagree": 0}, "mean_difference": 0.04, "mean_absolute_difference_as_percent_of_the_mean_size": 4.2, "mean_absolute_difference_in_changes_between_members_as_percent_of_their_mean_size": 3.6}, "rev-vdW-DF2 against r²SCAN+rVV10": {"on_each_member's_sign": {"agree": 3, "disagree": 0}, "on_each_pair's_order": {"agree": 3, "disagree": 0}, "mean_difference": 0.113, "mean_absolute_difference_as_percent_of_the_mean_size": 11.8, "mean_absolute_difference_in_changes_between_members_as_percent_of_their_mean_size": 1.6}, "ωB97M-V against r²SCAN+rVV10": {"on_each_member's_sign": {"agree": 3, "disagree": 0}, "on_each_pair's_order": {"agree": 3, "disagree": 0}, "mean_difference": -0.0933, "mean_absolute_difference_as_percent_of_the_mean_size": 9.7, "mean_absolute_difference_in_changes_between_members_as_percent_of_their_mean_size": 4.4}, "RPBE against r²SCAN+rVV10": {"on_each_member's_sign": {"agree": 1, "disagree": 2}, "on_each_pair's_order": {"agree": 3, "disagree": 0}, "mean_difference": 1.38, "mean_absolute_difference_as_percent_of_the_mean_size": 143.3, "mean_absolute_difference_in_changes_between_members_as_percent_of_their_mean_size": 25.0}}}, {"quantity": "the energy for the atom to leave with its ligands, in eV", "methods_and_checks": ["A model of a step in thermal atomic layer etching. Materials and reagents are varied systematically, so this pair needn't be a known or workable etch. Each value is the energy of its equation's right side less the left, so a large positive one is a very unfavourable step. What isn't in square brackets is a gas. Each gas is the one written molecule, though some would condense or form dimers, as those of Al and Ga do strongly. Plane-wave PAW DFT, with no zero-point terms. Learned potentials proposed the structures, r²SCAN+rVV10 converged them, and any other method is a single point on those. RPBE has no dispersion term, so can put a state that dispersion binds, as it does a large adsorbed molecule, far too high. This sort missed our check against the temperatures at which chlorosilanes and TiCl₄ begin to etch fluoride powders, which tests only an order. Over 17 cases, the energy of an atom's whole removal from one flat face in r²SCAN+rVV10 put 28 of 38 like pairs (74%) in the measured order, where the mark was 75% and chance gives 50%. Those cases rest on seven slabs, and no other ligand or sort of surface was tested. With two or more ligands on the atom, one search alone can miss a far lower form. "], "members": [{"member": "1", "note": "[Al with 1 Me₂amd] → [vacancy] + AlF₂(Me₂amd). In r²SCAN+rVV10 the vacancy can heal by 0.9 eV.", "r²SCAN+rVV10": 4.78, "HSE06-D3(BJ)": 4.33, "rev-vdW-DF2": 3.95, "RPBE": 1.89, "ωB97M-V": 4.62}, {"member": "2", "note": "[Al with 2 Me₂amd] → [vacancy] + AlF(Me₂amd)₂. In r²SCAN+rVV10 the vacancy can heal by 0.9 eV.", "r²SCAN+rVV10": 5.8, "HSE06-D3(BJ)": 5.28, "rev-vdW-DF2": 4.84, "RPBE": 1.56, "ωB97M-V": 5.72}, {"member": "3", "note": "[Al with 3 Me₂amd] → [vacancy] + Al(Me₂amd)₃. By a learned potential, the surface with 3 Me₂amd on its Al atom and 3 F fewer is metastable by about 1.8 eV. In r²SCAN+rVV10 the vacancy can heal by 0.9 eV.", "r²SCAN+rVV10": 4.97, "HSE06-D3(BJ)": 4.27, "rev-vdW-DF2": 3.85, "RPBE": -0.61, "ωB97M-V": 5.03}], "agreement": {"margin": 0.03, "all methods but RPBE": {"on_each_member's_sign": {"agree": 3, "disagree": 0}, "on_each_pair's_order": {"agree": 2, "disagree": 1}}, "all methods": {"on_each_member's_sign": {"agree": 2, "disagree": 1}, "on_each_pair's_order": {"agree": 1, "disagree": 2}}, "HSE06-D3(BJ) against r²SCAN+rVV10": {"on_each_member's_sign": {"agree": 3, "disagree": 0}, "on_each_pair's_order": {"agree": 2, "disagree": 1}, "mean_difference": -0.557, "mean_absolute_difference_as_percent_of_the_mean_size": 10.7, "mean_absolute_difference_in_changes_between_members_as_percent_of_their_mean_size": 24.5}, "rev-vdW-DF2 against r²SCAN+rVV10": {"on_each_member's_sign": {"agree": 3, "disagree": 0}, "on_each_pair's_order": {"agree": 2, "disagree": 1}, "mean_difference": -0.97, "mean_absolute_difference_as_percent_of_the_mean_size": 18.7, "mean_absolute_difference_in_changes_between_members_as_percent_of_their_mean_size": 28.4}, "ωB97M-V against r²SCAN+rVV10": {"on_each_member's_sign": {"agree": 3, "disagree": 0}, "on_each_pair's_order": {"agree": 3, "disagree": 0}, "mean_difference": -0.06, "mean_absolute_difference_as_percent_of_the_mean_size": 1.9, "mean_absolute_difference_in_changes_between_members_as_percent_of_their_mean_size": 21.6}, "RPBE against r²SCAN+rVV10": {"on_each_member's_sign": {"agree": 2, "disagree": 1}, "on_each_pair's_order": {"agree": 1, "disagree": 2}, "mean_difference": -4.24, "mean_absolute_difference_as_percent_of_the_mean_size": 81.7, "mean_absolute_difference_in_changes_between_members_as_percent_of_their_mean_size": 263.7}}}, {"quantity": "the energy of the whole removal from this site, in eV", "methods_and_checks": ["A model of a step in thermal atomic layer etching. Materials and reagents are varied systematically, so this pair needn't be a known or workable etch. Each value is the energy of its equation's right side less the left, so a large positive one is a very unfavourable step. What isn't in square brackets is a gas. Each gas is the one written molecule, though some would condense or form dimers, as those of Al and Ga do strongly. Plane-wave PAW DFT, with no zero-point terms. Learned potentials proposed the structures, r²SCAN+rVV10 converged them, and any other method is a single point on those. RPBE has no dispersion term, so can put a state that dispersion binds, as it does a large adsorbed molecule, far too high. This sort missed our check against the temperatures at which chlorosilanes and TiCl₄ begin to etch fluoride powders, which tests only an order. Over 17 cases, the energy of an atom's whole removal from one flat face in r²SCAN+rVV10 put 28 of 38 like pairs (74%) in the measured order, where the mark was 75% and chance gives 50%. Those cases rest on seven slabs, and no other ligand or sort of surface was tested. With two or more ligands on the atom, one search alone can miss a far lower form. "], "members": [{"member": "1", "note": "[surface] + H(Me₂amd) → [vacancy] + AlF₂(Me₂amd) + HF. In r²SCAN+rVV10 the vacancy can heal by 0.9 eV.", "r²SCAN+rVV10": 3.87, "HSE06-D3(BJ)": 3.43, "rev-vdW-DF2": 3.16, "RPBE": 1.98, "ωB97M-V": 3.66}, {"member": "2", "note": "[surface] + 2 H(Me₂amd) → [vacancy] + AlF(Me₂amd)₂ + 2 HF. In r²SCAN+rVV10 the vacancy can heal by 0.9 eV.", "r²SCAN+rVV10": 4.48, "HSE06-D3(BJ)": 3.98, "rev-vdW-DF2": 3.77, "RPBE": 2.77, "ωB97M-V": 4.27}, {"member": "3", "note": "[surface] + 3 H(Me₂amd) → [vacancy] + Al(Me₂amd)₃ + 3 HF. In r²SCAN+rVV10 the vacancy can heal by 0.9 eV.", "r²SCAN+rVV10": 5.22, "HSE06-D3(BJ)": 4.64, "rev-vdW-DF2": 4.45, "RPBE": 3.79, "ωB97M-V": 5.0}], "agreement": {"margin": 0.03, "all methods but RPBE": {"on_each_member's_sign": {"agree": 3, "disagree": 0}, "on_each_pair's_order": {"agree": 3, "disagree": 0}}, "all methods": {"on_each_member's_sign": {"agree": 3, "disagree": 0}, "on_each_pair's_order": {"agree": 3, "disagree": 0}}, "HSE06-D3(BJ) against r²SCAN+rVV10": {"on_each_member's_sign": {"agree": 3, "disagree": 0}, "on_each_pair's_order": {"agree": 3, "disagree": 0}, "mean_difference": -0.507, "mean_absolute_difference_as_percent_of_the_mean_size": 11.2, "mean_absolute_difference_in_changes_between_members_as_percent_of_their_mean_size": 10.4}, "rev-vdW-DF2 against r²SCAN+rVV10": {"on_each_member's_sign": {"agree": 3, "disagree": 0}, "on_each_pair's_order": {"agree": 3, "disagree": 0}, "mean_difference": -0.73, "mean_absolute_difference_as_percent_of_the_mean_size": 16.1, "mean_absolute_difference_in_changes_between_members_as_percent_of_their_mean_size": 4.4}, "ωB97M-V against r²SCAN+rVV10": {"on_each_member's_sign": {"agree": 3, "disagree": 0}, "on_each_pair's_order": {"agree": 3, "disagree": 0}, "mean_difference": -0.213, "mean_absolute_difference_as_percent_of_the_mean_size": 4.7, "mean_absolute_difference_in_changes_between_members_as_percent_of_their_mean_size": 0.7}, "RPBE against r²SCAN+rVV10": {"on_each_member's_sign": {"agree": 3, "disagree": 0}, "on_each_pair's_order": {"agree": 3, "disagree": 0}, "mean_difference": -1.68, "mean_absolute_difference_as_percent_of_the_mean_size": 37.1, "mean_absolute_difference_in_changes_between_members_as_percent_of_their_mean_size": 34.1}}}, {"quantity": "the energy of the whole removal from the bulk crystal, in eV", "methods_and_checks": ["A model of a step in thermal atomic layer etching. Materials and reagents are varied systematically, so this pair needn't be a known or workable etch. Each value is the energy of its equation's right side less the left, so a large positive one is a very unfavourable step. What isn't in square brackets is a gas. Each gas is the one written molecule, though some would condense or form dimers, as those of Al and Ga do strongly. Plane-wave PAW DFT, with no zero-point terms. Learned potentials proposed the structures, r²SCAN+rVV10 converged them, and any other method is a single point on those. RPBE has no dispersion term, so can put a state that dispersion binds, as it does a large adsorbed molecule, far too high. This sort missed our check against the temperatures at which chlorosilanes and TiCl₄ begin to etch fluoride powders, which tests only an order. Over 17 cases, the energy of an atom's whole removal from one flat face in r²SCAN+rVV10 put 28 of 38 like pairs (74%) in the measured order, where the mark was 75% and chance gives 50%. Those cases rest on seven slabs, and no other ligand or sort of surface was tested. With two or more ligands on the atom, one search alone can miss a far lower form. "], "members": [{"member": "1", "note": "[Al's share of the crystal] + H(Me₂amd) → AlF₂(Me₂amd) + HF.", "r²SCAN+rVV10": 3.02, "HSE06-D3(BJ)": 2.66, "rev-vdW-DF2": 2.47, "RPBE": 1.56, "ωB97M-V": 2.86}, {"member": "2", "note": "[Al's share of the crystal] + 2 H(Me₂amd) → AlF(Me₂amd)₂ + 2 HF.", "r²SCAN+rVV10": 3.63, "HSE06-D3(BJ)": 3.2, "rev-vdW-DF2": 3.08, "RPBE": 2.34, "ωB97M-V": 3.47}, {"member": "3", "note": "[Al's share of the crystal] + 3 H(Me₂amd) → Al(Me₂amd)₃ + 3 HF.", "r²SCAN+rVV10": 4.37, "HSE06-D3(BJ)": 3.87, "rev-vdW-DF2": 3.76, "RPBE": 3.36, "ωB97M-V": 4.2}], "agreement": {"margin": 0.03, "all methods but RPBE": {"on_each_member's_sign": {"agree": 3, "disagree": 0}, "on_each_pair's_order": {"agree": 3, "disagree": 0}}, "all methods": {"on_each_member's_sign": {"agree": 3, "disagree": 0}, "on_each_pair's_order": {"agree": 3, "disagree": 0}}, "HSE06-D3(BJ) against r²SCAN+rVV10": {"on_each_member's_sign": {"agree": 3, "disagree": 0}, "on_each_pair's_order": {"agree": 3, "disagree": 0}, "mean_difference": -0.43, "mean_absolute_difference_as_percent_of_the_mean_size": 11.7, "mean_absolute_difference_in_changes_between_members_as_percent_of_their_mean_size": 10.4}, "rev-vdW-DF2 against r²SCAN+rVV10": {"on_each_member's_sign": {"agree": 3, "disagree": 0}, "on_each_pair's_order": {"agree": 3, "disagree": 0}, "mean_difference": -0.57, "mean_absolute_difference_as_percent_of_the_mean_size": 15.5, "mean_absolute_difference_in_changes_between_members_as_percent_of_their_mean_size": 4.4}, "ωB97M-V against r²SCAN+rVV10": {"on_each_member's_sign": {"agree": 3, "disagree": 0}, "on_each_pair's_order": {"agree": 3, "disagree": 0}, "mean_difference": -0.163, "mean_absolute_difference_as_percent_of_the_mean_size": 4.4, "mean_absolute_difference_in_changes_between_members_as_percent_of_their_mean_size": 0.7}, "RPBE against r²SCAN+rVV10": {"on_each_member's_sign": {"agree": 3, "disagree": 0}, "on_each_pair's_order": {"agree": 3, "disagree": 0}, "mean_difference": -1.25, "mean_absolute_difference_as_percent_of_the_mean_size": 34.1, "mean_absolute_difference_in_changes_between_members_as_percent_of_their_mean_size": 33.3}}}]}